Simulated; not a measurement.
{"formula": "ThFe2Ge2", "space_group": "I4/mmm", "property": "plasma frequency and Fermi velocity", "method": {"name": "r²SCAN", "program": "The DFT code and BoltzTraP2 26.3.1", "known_error": "In our tests on 28 metals, its plasma frequencies missed the measured ones by 13% in the median and were mostly too high, most of all in the magnets Fe and FeSn, at 1.7 and 2.6 times the measured."}, "notes": ["BoltzTraP2 interpolated the bands from 1332 irreducible k-points. The sums over the Fermi surface are at 300 K, without spin–orbit coupling, averaged over magnetic domains. The plasma frequency is Drude's, unscreened. All electrons are taken to have one mean free path λ, which isn't calculated. Correlations that make electrons heavier are left out.", "These are the figures of the magnetic order that is given, and can change much with that order.", "The remaining notes are on the crystal's structure and ground state.", "r²SCAN can give a metal moments that are too large, or that the real one lacks, and can choose the wrong order."], "caution": "The crystal's structure or ground state is in some doubt; see the notes after the results.", "values": {"plasma_frequency_eV": 2.17, "rms_fermi_velocity_1e5_m_per_s": 2.98, "resistivity_times_mean_free_path_1e-16_ohm_m2": 35.2, "lowest_plasma_frequency_eV": 1.88, "highest_plasma_frequency_eV": 2.66, "resistivity_times_mean_free_path_along_best_axis_1e-16_ohm_m2": 25.6, "resistivity_times_mean_free_path_along_worst_axis_1e-16_ohm_m2": 43.4}, "structure": {"cell": {"a": 4.115, "c": 10.416}, "sites": [["Th", "2a", 0, 0, 0], ["Fe", "4d", 0, 0.5, 0.25], ["Ge", "4e", 0, 0, 0.3741]], "relaxed_in": "r²SCAN", "starting_structure": "a calculated one from the Materials Project"}, "ground_state": {"method": "r²SCAN", "program": "dft", "energy_above_hull_meV_per_atom": 0, "magnetic_order": "antiferromagnetic"}, "notes_on_the_results": {"notes": ["The plasma frequency is 1.88 eV in the ab plane and 2.66 along c, with a root mean square of 2.17. On their own k-mesh, these sums have 0.36 states per eV and atom at the Fermi level.", "The resistivity times λ is 43.4 × 10⁻¹⁶ Ω m² in the ab plane and 25.6 along c, with a harmonic mean of 35.2.", "The remaining notes are on the crystal's structure and ground state.", "In its magnetic order, a distortion strains the crystal by up to 1.7%, which is averaged out in the structure that is given."]}, "run_times": {"this_property": ["r²SCAN single point with band energies, 8 runs (10 atoms, 576 k-points, spin-polarised): from 18 s (bands at 84 k-points) to 57 s (bands at 666 k-points) on 16 vCPUs (AMD EPYC), summing to 5.6 min.", "BoltzTraP2, band interpolation and Boltzmann transport, 4 runs (10 atoms): from 4 s (10 bands, 84 irreducible k-points) to 10 s (12 bands, 1,332 irreducible k-points) on 4 vCPUs (Intel Xeon), summing to 24 s.", "Together these used 91 vCPU-minutes."]}}